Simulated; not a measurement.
{"formula": "Y2MgCo2", "space_group": "C2/c", "property": "Bader charges", "method": {"name": "r²SCAN, with Bader's analysis of the density", "program": "our DFT code", "known_error": "In our tests on over 100 crystals, our DFT code's and VASP's mean charges of an element differed by 0.01 e in the median, and by about 0.3 e at most, in perchlorates, where our DFT code's match a calculation with all the electrons."}, "notes": ["A Bader charge is not an oxidation state: in a salt it's usually smaller, and in an alloy it also counts how the atoms share the space.", "Our own script averages the atoms' charges, and gives any maximum of the density on a bond between two like atoms of a non-metal or metalloid to those atoms.", "Electrons between the atoms, as in an electride, count as an atom's unless the density has a maximum there.", "The remaining notes are on the crystal's structure and ground state.", "r²SCAN puts the magnetic metals Cr, Fe and Co too low in energy beside many of their compounds, so one that has been made can seem unstable, most of all where that element is among its competing phases.", "r²SCAN can give a metal moments that are too large, or that the real one lacks, and can choose the wrong order."], "caution": "The crystal's structure or ground state is in some doubt; see the notes after the results.", "structure": {"cell": {"a": 10.118, "b": 5.549, "c": 7.579, "beta": 104.2}, "sites": [["Y", "8f", 0.149, 0.1422, 0.1468], ["Mg", "4e", 0, 0.6212, 0.25], ["Co", "8f", 0.1553, 0.3405, 0.5071]], "relaxed_in": "r²SCAN", "starting_structure": "a calculated one from the Alexandria database"}, "values": {"mean_charges_e": {"Y": 1.44, "Mg": 1.2, "Co": -2.04}, "mean_basin_volumes_Å3": {"Y": 17.9, "Mg": 9.4, "Co": 29.0}}, "ground_state": {"method": "r²SCAN", "program": "our DFT code", "energy_above_hull_meV_per_atom": 82, "magnetic_order": "antiferromagnetic"}, "notes_on_the_results": {"notes": ["The remaining notes are on the crystal's structure and ground state.", "Another structure of this formula, one built by analogy with a form of Y₂Co₂Cd, in space group Cmmm, lies 78 meV per atom below the crystal."]}, "run_times": {"this_property": ["Our DFT code, r²SCAN single point with Bader charges (10 atoms, 450 k-points, spin-polarised): 98 s on 16 vCPUs (AMD EPYC)."]}}